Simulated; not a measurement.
{"formula": "La(SeO3)F", "space_group": "P-1", "property": "large polarons", "method": {"name": "r²SCAN, by Fröhlich's model and Feynman's solution of it, from the band masses, the Born charges and the vibrations at Γ", "program": "dft", "known_error": "In our tests on six simple semiconductors and halides, the electrons' coupling lay within 20% of the value that follows from measurements in five (listed by Devreese, arXiv:cond-mat/0004497) and was half of it in CuCl (whose measured phonon we took from memory), and holes, edges of d or f bands and compounds of Pb, Bi or Po weren't tested."}, "notes": ["Spin–orbit coupling is left out. Where an edge is made of the levels of Se, other than s levels, it can change that carrier's mass severalfold, and the other values change with the mass.", "Masses are in electron masses, at the polar phonons' energy from each band edge, and α is the Fröhlich coupling. The model leaves out short-range forces, which can trap a carrier whatever its α.", "Here k is in the reciprocal vectors of the cell that is given.", "The remaining notes are on the crystal's structure and ground state.", "The gap in r²SCAN is typically 20 to 30% too narrow, by our tests."], "caution": "The crystal's structure or ground state is in some doubt; see the notes after the results.", "values": {"electron_frohlich_coupling": 7.22, "electron_polaron_binding_meV": null, "electron_polaron_mass_m_e": null, "hole_frohlich_coupling": 7.32, "hole_polaron_binding_meV": null, "hole_polaron_mass_m_e": null, "mean_longitudinal_polar_phonon_meV": 48}, "structure": {"cell": {"a": 4.672, "b": 6.799, "c": 7.368, "alpha": 92.66, "beta": 94.56, "gamma": 97.56}, "sites": [["La", "2i", 0.0498, 0.1484, 0.2588], ["Se", "2i", 0.1853, 0.3485, 0.777], ["O", "2i", 0.0375, 0.1845, 0.9262], ["O", "2i", 0.071, 0.5047, 0.2613], ["O", "2i", 0.1242, 0.1807, 0.5913], ["F", "2i", 0.4491, 0.8288, 0.7566]], "relaxed_in": "r²SCAN", "starting_structure": "a guess, made by putting other elements into another crystal's structure, and relaxing or resizing it with learned potentials"}, "ground_state": {"method": "r²SCAN", "program": "dft", "energy_above_hull_meV_per_atom": 57, "magnetic_order": "none"}, "notes_on_the_results": {"notes": ["ε∞ is 2.81 and ε₀ is 8.66, and 1/ε∞ − 1/ε₀, as a mean over directions, is 0.239. The longitudinal polar modes that screen most lie between 20 and 101 meV. One mean stands for them only roughly.", "Electrons, at the zone-boundary point k = (0.5, 0, −0.5): the conductivity mass is 1.9, and α uses ⟨√m⟩² = 3.0. Summed over the polar modes, α is 7.22, and with a mean phonon of 49 meV the length √(ħ/2mω) is 5.1 Å. The polaron is bound by 410 meV, and its mass is 90. With the band's anisotropy, the coupling adds to the polaron's mass, to first order, as α = 11.34 would in a round band. By direction and band, the masses run from about 0.71 to 24 or more, so one mass stands for them only roughly. The polaron's binding and mass count as no value, since so strongly coupled a carrier may well trap itself and hop, which a large polaron's model doesn't describe.", "Holes, at a point near k = (−0.47, 0.13, 0.21): the conductivity mass is 2.9, and α uses ⟨√m⟩² = 3.0. Summed over the polar modes, α is 7.32, and with a mean phonon of 48 meV the length √(ħ/2mω) is 5.1 Å. The polaron is bound by 414 meV, and its mass is 80. With the band's anisotropy, the coupling adds to the polaron's mass, to first order, as α = 9.15 would in a round band. By direction and band, the masses run from about 1.3 to 12 or more, so one mass stands for them only roughly. The polaron's binding and mass count as no value, since so strongly coupled a carrier may well trap itself and hop, which a large polaron's model doesn't describe.", "Each band within 0.12 eV of an edge is calculated out to 0.4 Å⁻¹ from it, and interpolated smoothly between the calculated directions. The conductivity mass is from the carriers' mean squared speed in those bands, by Boltzmann's weights. Their kT is set to two fifths of the phonons' energy, so that a parabolic band's current would be carried at that energy.", "For the coupling and the range of masses, a band is taken as a parabola in each direction, which understates α and the polaron's mass where it flattens further out. Where it doesn't reach the phonons' energy, the parabola is fitted where it comes nearest to that, and is rough. In the coupling, a split-off band counts by its Boltzmann factor at 300 K, or is left out if it's over 0.04 eV away and flat in some direction. A polaron's mass is the conductivity mass times the factor that Feynman's whole solution gives for the ellipsoid that best fits its band.", "The remaining notes are on the crystal's structure and ground state.", "Another structure of this formula, one from the Materials Project in space group P2_1/c, lies 53 meV per atom below the crystal."]}, "run_times": {"this_property": ["r²SCAN DFPT Γ-point phonons, permittivity and Born charges with their ground state (12 atoms, 40 k-points, further k-points of its own for the field's response): 50 s on 16 vCPUs (Intel Xeon).", "r²SCAN single point with band energies, 2 runs (12 atoms, 40 k-points): 6 s (bands at 189 k-points) and 8 s (bands at 393 k-points) on 16 vCPUs (AMD EPYC).", "r²SCAN single point with band energies (12 atoms, 40 k-points, bands at 1 k-point): 14 s on 4 vCPUs (Intel Xeon).", "Together these used 18 vCPU-minutes."]}}